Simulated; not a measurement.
{"formula": "Mg2V2O7", "space_group": "P-1", "property": "point defect", "of": {"defect": "F on O's site", "site": ["O", "2i", 0.1325, 0.4599, 0.7863]}, "method": {"name": "r²SCAN supercell at one k-point, searched from several starting structures in PBEsol, corrected for its size, and set against HSE06's band edges, with the energies of the states that are stable or nearly so from a larger supercell of 176 atoms", "program": "VASP 6.6.1, with our DFT code for the band edges and the permittivity, and pydefect 0.10.1 for the correction", "known_error": "Twenty donors' levels were 0.15 eV from measured ones on average, but the seven deeper than 0.1 eV were 0.4 off and the worst 1.4; formation energies were 0.5 eV off for Schottky and Frenkel pairs, nearly all in halides, and a like calculation of neutral oxygen vacancies was 0.8 eV off; those tests had no larger supercell."}, "notes": ["The remaining notes are on the crystal's structure and ground state.", "A real form can lie above another if it is made at high pressure or temperature. DFT can also misrank two forms, as r²SCAN puts rutile above anatase, and hcp Co above bcc.", "In our tests on thirteen oxides of pentavalent V, the gap in r²SCAN was from 13% narrower than the measured one to 30% wider, and more often wider."], "values": {"host_band_gap_eV": 4.32, "stable_charges": [1, 0, -1], "transition_levels": [{"charges": "+1/0", "above_valence_band_eV": 2.78, "below_conduction_band_eV": 1.53}, {"charges": "0/-1", "above_valence_band_eV": 4.18, "below_conduction_band_eV": 0.14}], "formation_energy_with_fermi_level_at_valence_band_top_eV": {"+1": -2.44, "0": 0.35, "-1": 4.52}, "formation_energy_with_fermi_level_in_mid_gap_eV": -0.28, "growth_for_these_energies": {"favours_the_defect": "most", "chemical_potentials_from_elements_at_0_K_eV": {"F": -3.53, "O": -1.95}, "in_equilibrium_with": ["solid Mg₃V₂O₈ from the Materials Project", "solid MgF₂ from the Materials Project", "solid V₉O₁₇"]}, "unpaired_electrons": {"+1": 0, "0": 1, "-1": 0}, "capture_of_a_carrier": {"charge_before": 0, "captures": "hole", "zero_phonon_line_eV": 2.78, "relaxation_energy_eV": 1.02, "mean_phonon_energy_meV": 77, "huang_rhys_factor": 13.2, "classical_barrier_to_nonradiative_capture_eV": 0.76, "emission_peak_if_radiative_eV": 1.76, "emission_width_at_300_K_eV": 0.7}}, "structure": {"cell": {"a": 4.93, "b": 5.407, "c": 10.593, "alpha": 101.01, "beta": 102.38, "gamma": 98.56}, "sites": [["Mg", "2i", 0.012, 0.2896, 0.084], ["Mg", "2i", 0.0738, 0.2869, 0.5832], ["V", "2i", 0.3575, 0.2905, 0.8634], ["V", "2i", 0.4621, 0.1524, 0.3598], ["O", "2i", 0.1325, 0.4599, 0.7863], ["O", "2i", 0.1925, 0.0784, 0.933], ["O", "2i", 0.2095, 0.0543, 0.4379], ["O", "2i", 0.2642, 0.6147, 0.5402], ["O", "2i", 0.2929, 0.5813, 0.0449], ["O", "2i", 0.317, 0.2636, 0.2345], ["O", "2i", 0.3981, 0.1193, 0.7096]], "relaxed_in": "r²SCAN", "starting_structure": "a measured one from the Crystallography Open Database"}, "ground_state": {"method": "r²SCAN", "program": "our DFT code", "energy_above_hull_meV_per_atom": 9, "magnetic_order": "none"}, "notes_on_the_results": {"notes": ["Charges from +1 to −1 were calculated, in a supercell of 88 atoms whose images lie 10.5 Å apart. There, at one mean-value k-point, away from Γ, VASP relaxed 37 defect structures with PBEsol, and then, with r²SCAN, the best at each charge that the defect held. A relaxation stops, often at its first step in the second functional, once it is predicted to gain under 4 meV more in the first or 8 meV in the second, and that gain is counted. One that runs out of steps may have up to 50 meV left. The size correction (after Kumagai and Oba) uses a static permittivity of 7.6 to 18.7 by axis. Each of three sites of O had its own search through the charges. The numbers here are for the site O1, on which the defect costs least in r²SCAN, to within 0.05 eV, at a charge of 0. Of the seven sites that O has, only three were calculated.", "Aligned by the mean electrostatic potential, HSE06's valence-band top lies 0.70 eV below r²SCAN's, and its conduction-band bottom 0.55 eV above r²SCAN's, whose gap is 3.07 eV with the supercell's settings. Unless it is said below, a deep level stays put while those edges move, so its depth changes by that edge's shift.", "With r²SCAN, VASP also relaxed the states that are stable or nearly so in a larger supercell, of 176 atoms whose images lie 13.2 Å apart, and corrected them likewise. That changed their energies by −0.01 eV at +1, −0.01 eV at 0 and +0.01 eV at −1. The results include those changes, while the structures, the relaxation that follows a capture and any other state's energy are the first cell's. Counting from the valence-band top, the first cell alone gave (+1/0) at 2.78 eV; (0/−1) at 4.16 eV.", "At a charge of +1, it has 1 V at 1.96 Å and 2 Mg at 2.08 to 2.13 Å, where O had 1 V at 1.71 Å and 2 Mg at 2.06 to 2.11 Å. At a charge of 0, with one unpaired electron and 84% of the atoms' spin on one V, it has 1 V at 1.97 Å and 2 Mg at 2.08 Å, where O had 1 V at 1.71 Å and 2 Mg at 2.06 to 2.11 Å. At a charge of −1, it has 1 V at 1.99 Å and 2 Mg at 2.09 Å, where O had 1 V at 1.71 Å and 2 Mg at 2.06 to 2.11 Å, and lies 0.3 Å off the site.", "At a charge of 0 the defect can capture a hole from the valence-band top, which frees 2.78 eV. The atoms then move, by 2.4 amu^½ Å in mass-weighted distance, and give 1.02 eV to phonons, so the emission peaks at 1.76 eV. Of that relaxation, 0.32 eV is the correction for the cell's size, mostly for the ions' polarisation beyond it. The motion and its forces are only those within the cell. By the forces that set off that motion, the phonons' mean energy is 77 meV, and so the Huang–Rhys factor is 13. That makes the band 0.66 eV wide at half its height in the cold, and 0.70 eV at 300 K. The two states' parabolas cross 0.76 eV up, which is the classical barrier to capture without light. Any error in HSE06's gap passes into these energies. Stiff modes rule the phonons' mean energy, so the Huang–Rhys factor is a lower bound. The hole is taken from its band's edge, though by this method it first traps itself in this crystal, by 0.74 eV, which would lower the zero-phonon line by as much. In our tests in GaN, this method's emission peaks were 0.15 to 0.9 eV too low.", "The levels on the other sites are only for information, and are from r²SCAN's energies in the first supercell, counted from HSE06's valence-band top. On O6 it costs 0.29 eV more in mid-gap, and has (+1/0) at 2.84 eV; (0/−1) at 3.62 eV, though not all of that is settled. On O5 it costs 0.28 eV more in mid-gap, and has (+1/0) at 2.85 eV.", "F₂ and O₂ are taken as no richer than at 1000 K and 1 bar, and all else is at 0 K. With the Fermi level less than 2.44 eV above the valence-band top its energy is below zero, so it would form until it had pushed the Fermi level back. The supercell's shape and volume were held, and the strain around this F reaches its images, so the formation energies may be too high or too low.", "The level (0/−1) lies inside r²SCAN's own conduction band, and would leave the gap if it moved with that edge to HSE06's. By this method, the last electron at a charge of −1 is bound hardly more deeply, if at all, than one that traps itself in the perfect crystal, which gains 0.83 eV with its self-interaction avoided. So it may belong or pass to the host, and that charge may not be stable. Only the nearest neighbours are listed, so longer bonds may be left out. An element's sites are numbered in the order in which the structure lists them. In such a compound of V, HSE06's gap may be too wide as well as too narrow, and the levels' depths err with it. The edges' error also passes into the formation energies of charged states, and of those with a shallow or localised carrier.", "The remaining notes are on the crystal's structure and ground state.", "The crystal lies 9 meV per atom above another structure of this formula, a measured one (COD 9009746) in space group P2_1/c."]}, "run_times": {"this_property": ["Our DFT code, r²SCAN single point (22 atoms, 40 k-points): 23 s on 4 vCPUs (Intel Xeon).", "Our DFT code, HSE06 single point with band energies (22 atoms, 24 k-points, bands at 5 k-points): 97 s on 16 vCPUs (AMD EPYC).", "Our DFT code, r²SCAN single point with band energies (22 atoms, 84 k-points, bands at 4 k-points): 7 s on 16 vCPUs (AMD EPYC).", "Our DFT code, r²SCAN DFPT Γ-point phonons, permittivity and Born charges with their ground state (22 atoms, 40 k-points, further k-points of its own for the field's response): 5 s on one H100 GPU.", "pydefect, finite-size charge corrections, 41 runs: 2 to 3 s each on 4 vCPUs (AMD EPYC), summing to 90 s.", "Its runs, timed or not, include those on the perfect crystal, and any on an element, but not those behind its hull of competing phases."]}}